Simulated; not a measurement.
{"formula": "Ba2Ir3SbO12", "space_group": "C2", "property": "Bader charges", "method": {"name": "r²SCAN, with Bader's analysis of the density", "program": "our DFT code", "known_error": "In our tests on over 100 crystals, our DFT code's and VASP's mean charges of an element differed by 0.01 e in the median, and by about 0.3 e at most, in perchlorates, where our DFT code's match a calculation with all the electrons."}, "notes": ["Sites are numbered by element in the order of the structure's list, and are given only where an element's atoms differ by 0.05 e or more.", "A Bader charge is not an oxidation state: in a salt it's usually smaller, and in an alloy it also counts how the atoms share the space.", "Our own script averages the atoms' charges, and gives any maximum of the density on a bond between two like atoms of a non-metal or metalloid to those atoms.", "The values leave out spin–orbit coupling.", "The remaining notes are on the crystal's structure and ground state.", "A non-collinear magnetic order, of which none was calculated, may be lower.", "The ground state's band edges weren't searched for again with spin–orbit coupling, so its gap with that may be too wide. The ground state's two gaps alone don't show whether spin–orbit coupling has inverted the bands.", "With spin–orbit coupling a gap in r²SCAN is usually too narrow, unless the bands are inverted, so it needn't be nearer the real one than the gap without.", "The magnetic orders were compared without spin–orbit coupling, which is strong on Ir, and can change which is lowest.", "r²SCAN can choose the wrong magnetic order, or give one to a crystal that really has none."], "caution": "The crystal's structure or ground state is in some doubt; see the notes after the results.", "values": {"mean_charges_e": {"Ba": 1.7, "Ir": 2.12, "Sb": 3.04, "O": -1.07}, "charges_of_unlike_sites_e": {"O1": -1.16, "O2": -0.93, "O3": -1.01, "O4": -1.18, "O5": -1.15, "O6": -0.96}, "mean_basin_volumes_Å3": {"Ba": 27.6, "Ir": 11.3, "Sb": 9.2, "O": 13.1}}, "structure": {"cell": {"a": 12.219, "b": 7.078, "c": 7.194, "beta": 125.01}, "sites": [["Ba", "4c", 0.1151, 0, 0.3612], ["Ir", "2a", 0, 0.4411, 0], ["Ir", "4c", 0.2482, 0.6871, 0.9985], ["Sb", "2b", 0, 0.4426, 0.5], ["O", "4c", 0.0837, 0.4238, 0.3291], ["O", "4c", 0.1171, 0.6477, 0.0585], ["O", "4c", 0.1181, 0.229, 0.0616], ["O", "4c", 0.1224, 0.2279, 0.6736], ["O", "4c", 0.1312, 0.6448, 0.6685], ["O", "4c", 0.1746, 0.9381, 0.9226]], "relaxed_in": "r²SCAN", "starting_structure": "a calculated one from the Alexandria database"}, "ground_state": {"method": "r²SCAN", "program": "our DFT code", "energy_above_hull_meV_per_atom": 72, "magnetic_order": "antiferromagnetic"}, "notes_on_the_results": {"notes": ["The remaining notes are on the crystal's structure and ground state.", "The crystal's relaxation began in space group R-3m with 18 atoms in the primitive cell, and didn't keep that symmetry.", "Without a U, the gap in r²SCAN of a compound with moments on an open d shell can be several times too narrow.", "By the formula's charges, its Ir has four 5d electrons, and in an octahedron spin–orbit coupling usually leaves such an ion with no moment (J = 0). So the real crystal may well have no moments on Ir, and no order of them. In our tests K₂OsBr₆ and Ba₂YIrO₆ kept their moments even with the coupling, though both are really non-magnetic (Warzanowski et al., doi:10.1103/PhysRevB.108.125120, 2023; and Hammerath et al., arXiv:1707.06027, 2017)."]}, "run_times": {"this_property": ["Our DFT code, r²SCAN single point with Bader charges (36 atoms, 81 k-points, spin-polarised): 84 s on 16 vCPUs (AMD EPYC)."]}}